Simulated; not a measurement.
{"formula": "BaAg2SnSeS3", "space_group": "P1", "property": "band gap", "method": {"name": "HSE06, without phonons or spin–orbit coupling, but for the values that name the coupling", "program": "dft", "known_error": "In our tests on 80 compounds of Cu or Ag, HSE06 missed the measured gap by 0.35 eV on average, and was usually too narrow."}, "notes": ["The change that spin–orbit coupling makes to the gap is from HSE06 made self-consistent with it.", "Coordinates of k are in the reciprocal axes of the conventional cell."], "structure": {"cell": {"a": 6.4, "b": 6.44, "c": 6.487, "alpha": 115.2, "beta": 111.86, "gamma": 101.19}, "sites": [["Ag", "1a", 0, 0, 0], ["Ag", "1a", 0.3861, 0.356, 1.0005], ["Ba", "1a", 0.7019, 0.1931, 0.512], ["Sn", "1a", 0.1956, 0.6853, 0.4907], ["Se", "1a", 0.2312, 0.7214, 0.9069], ["S", "1a", 0.1741, 0.0612, 0.5101], ["S", "1a", 0.5612, 0.6531, 0.4849], ["S", "1a", 0.8306, 0.3162, 0.105]], "relaxed_in": "r²SCAN+rVV10", "starting_structure": "a calculated one from the Open Quantum Materials Database"}, "values": {"band_gap_eV": 1.21, "gap_type": "indirect", "valence_top_at": "zone-boundary point k = (0.5, 0.5, −0.5)", "conduction_bottom_at": "Γ", "least_direct_gap_eV": 1.69, "least_direct_gap_at": "zone-boundary point k = (0.5, 0.5, −0.5)", "band_gap_with_spin_orbit_eV": 1.2, "least_direct_gap_with_spin_orbit_eV": 1.69}, "ground_state": {"method": "r²SCAN+rVV10", "program": "dft", "energy_above_hull_meV_per_atom": 4, "band_gap_eV": 0.64, "band_gap_with_spin_orbit_eV": 0.63, "magnetic_order": "none"}, "run_times": {"this_property": ["HSE06 single point with band energies, 2 runs (8 atoms, bands at 1 k-point): 20 s (3×3×3 k-mesh) and 42 s (100 k-points) on 16 vCPUs (AMD EPYC).", "HSE06+SOC single point with band energies (8 atoms, 3×3×3 k-mesh, bands at 1 k-point): 2.0 min on 16 vCPUs (AMD EPYC).", "Together these used 48 vCPU-minutes."]}}